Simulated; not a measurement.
{"formula": "Ca2Pt6Ge3", "space_group": "P-62m", "property": "orbital make-up of the electronic states", "method": {"name": "r²SCAN, with Löwdin's projections of the states", "program": "our DFT code", "known_error": "In our tests on 61 crystals, our DFT code and VASP agreed within 0.05 eV on a centre and 1 point on a share nine times in ten, but another choice of orbitals often changes a share by 10 to 60% of itself, and typically moves a centre by 0.1 eV, or by 0.3 for an early metal's d and 0.7 for a metal's p."}, "notes": ["Our DFT code projects the states on free atoms' orbitals, made orthogonal by Löwdin's method, and our own script averages over energy, so counts and shares are approximate.", "A shell's centre is the mean energy of the middle 80% of its filled states, over all its element's atoms, and its marks are the means around their 10% and 90% points. Its count includes its share of the bonds, so a formally empty shell has one too.", "Energies are from the Fermi level, and states are counted down to −12 eV, or −17 for Ge 4s and Ge 4p. A shell may have gaps between its marks, so its centre is a mean and needn't be a level. Weight in a distant band can pull a mark far out, and the centre too.", "Densities of states are of both spins, and are converged to about 5%, except beside narrow peaks and in dips. Those at the Fermi level are averaged over about 0.1 eV, so beside a steep edge they take in its tail.", "The rest of the states lies in shells that aren't named, such as most elements' outer s, or in no orbital, as between the atoms. Most metals' empty p shells aren't projected on, so their neighbours' counts and shares take in part of that weight.", "The empty d shell of Ca is projected on for the shares, and not for the counts.", "The d shell of Ca is wide enough to take in part of the neighbours' states, so its weight at the Fermi level can be too high.", "These states are calculated without spin–orbit coupling, which would split Pt 5d."], "values": {"filled_shells": {"Pt 5d": {"electrons_per_atom": 9.1, "centre_eV": -3.4, "lower_mark_eV": -5.5, "upper_mark_eV": -1.3}, "Ge 4s": {"electrons_per_atom": 1.5, "centre_eV": -9.49, "lower_mark_eV": -10.9, "upper_mark_eV": -2.8}, "Ge 4p": {"electrons_per_atom": 3.0, "centre_eV": -4.13, "lower_mark_eV": -6.2, "upper_mark_eV": -0.7}}, "states_at_the_fermi_level_per_eV_per_atom": 0.39, "mean_states_per_eV_per_atom_in_ranges_from_the_fermi_level": {"−1.5 to 0 eV": 0.57, "−0.3 to 0 eV": 0.4, "0 to 0.3 eV": 0.38, "0 to 1.5 eV": 0.36}, "shares_at_the_fermi_level_percent": {"Pt 5d": 48, "Ge 4p": 26, "Ca 3d": 10, "Ge 4s": 3, "the rest": 13}, "states_at_the_fermi_level_per_eV_per_atom_of_its_element": {"Ca 3d": 0.21, "Pt 5d": 0.35, "Ge 4s": 0.047, "Ge 4p": 0.37}}, "structure": {"cell": {"a": 7.401, "c": 4.255}, "sites": [["Ca", "2c", "1/3", "2/3", 0], ["Pt", "3f", 0.2146, 0, 0], ["Pt", "3g", 0.7046, 0, 0.5], ["Ge", "3g", 0.379, 0, 0.5]], "relaxed_in": "r²SCAN", "starting_structure": "a calculated one from the Alexandria database"}, "ground_state": {"method": "r²SCAN", "program": "our DFT code", "energy_above_hull_meV_per_atom": 55, "magnetic_order": "none"}, "notes_on_the_results": {"notes": ["Within 1.5 eV of the Fermi level the density of states, per eV and atom and averaged over about 0.1 eV, is highest (1.09) at the lower end of that range. Within 1.5 eV of the Fermi level it is lowest (0.22) at +1.00 eV."]}, "run_times": {"this_property": ["Our DFT code, r²SCAN single point with density of states, 2 runs (11 atoms, 288 k-points, 1,600-point k-mesh for the density of states): 22 to 29 s each on 16 vCPUs (AMD EPYC).", "Of these, the runs added for the analysis of the shells (methods run: r²SCAN) used 7.7 vCPU-minutes.", "Of these, the runs added for the analysis of the Fermi level (methods run: r²SCAN) used 5.9 vCPU-minutes.", "A calculation may also rest on runs that weren't added for it."]}}